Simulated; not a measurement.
{"material": "P6/mmm YbSi₂(10-11) on Pm-3m ScPt₃(110)", "family": "joints between two conductors", "design": {"substrate": "ScPt3", "film": "YbSi2", "fit": 1}, "method": "One abrupt interface between two stoichiometric slabs in vacuum, at 0 K, with the film strained to the substrate. Indices are on the axes of each space group's standard setting. Each crystal was relaxed beforehand in r²SCAN+rVV10 in VASP. The learned potential PET-MAD ranked its faces and endings, and with D3 chose the arrangement, and but for magnetic metals and some other magnets set the film's thinning and inner displacements and each slab's far face, which DFT holds as they are. r²SCAN+rVV10 in our DFT code (PAW, 480 eV, dipole correction) relaxed up to 6 Å on each side of the interface, and the same atoms of each slab alone, for up to three pairs of endings. The values are those of the pair with the highest work of separation less the cost of its two cuts, which is the potential's less what the bare slabs gain in DFT.", "check_against_measurements": {"summary": "The works were compared with published values for 30 pairs. The 6 pairs of solid elements, whose values rest on estimated surface energies, were 0.27 J/m² off (root mean square), but the 24 of a metal on a carbide, nitride or boride, mostly measured as liquid drops and then raised by 28% (the median by which the solid metals' calculated surface energies exceed their liquids' measured surface tensions), were 1.3 J/m² too high on average, and their differences hardly beat predicting none (1.15 against 1.26 J/m²). The work functions of 41 faces, nearly all of elements, were 0.31 eV off, and 0.11 eV too low on average. Works between other compounds, and the distance, are unchecked. About a fifth of the library was added after this comparison: most of its magnets, ordered alloys and semimetals, every crystal of over 24 atoms, and those with Pr, Nd or a noble gas.", "properties": {"work of separation": {"bar": "missed, with an error in a change of 1.18 J/m², against a bar of 0.45 and 1.44 for predicting no change", "least_change_taken_as_resolved": "1.45 J/m²"}, "contact potential": {"bar": "missed, with an error in a change of 0.41 eV, against a bar of 0.30 and 0.82 for predicting no change", "least_change_taken_as_resolved": "0.45 eV"}}}, "warnings": ["Nothing tests how far the two crystals would react in time, or whether this interface could be grown. Other faces, endings or oxygen contents can give very different values."], "substrate": {"formula": "ScPt3", "space_group": "Pm-3m", "lattice_lengths_A": [3.973, 3.973, 3.973], "face": "(110)", "cells_in_the_ending": 1, "outer_planes_before_relaxing": "Pt₂, ScPt at 1.4 Å, Pt₂ at 2.8 Å", "on_the_relaxed_bare_face": "each element's outermost atom lies at a depth of 0.0 Å for Pt and 1.2 Å for Sc", "bare_work_function_eV": 4.83}, "film": {"formula": "YbSi2", "space_group": "P6/mmm", "lattice_lengths_A": [3.996, 3.996, 4.191], "face": "(10-11)", "cells_in_the_ending": 1, "outer_planes_before_relaxing": "Si, Yb at 0.4 Å, Si at 0.9 Å, Si at 2.7 Å", "on_the_relaxed_bare_face": "each element's outermost atom lies at a depth of 0.0 Å for Si and 0.5 Å for Yb", "note": "The lattice lengths are the unstrained crystal's, and the bare levels the strained film's.", "bare_work_function_eV": 4.18}, "fit": "2 cells of YbSi₂(10-11) on 2 of ScPt₃(110), with [1-210] along [001], in 44.7 Å² and 70 atoms; the film is strained by +3.4% and −0.6% in the plane and −0.1% along its normal", "values": {"work_of_separation_J_per_m2": 4.07, "shortest_distance_across_A": 2.29, "contact_potential_eV": -0.65}, "standard_errors": {}, "definitions": {"work_of_separation_J_per_m2": "The energy to part the interface into two relaxed slabs, with the film still strained.", "shortest_distance_across_A": "The shortest distance between an atom of the substrate and one of the film.", "contact_potential_eV": "The film's work function less the substrate's, on the bare faces that join."}, "search": ["the learned potential PET-MAD, with D3's dispersion, relaxed 32 placings of 2 pairs of endings, and has a work of separation of 3.88 J/m² for this one", "ScPt₃ ends, before relaxing and in one cell of its face, in Pt₂, ScPt at 1.4 Å, Pt₂ at 2.8 Å", "YbSi₂ ends, before relaxing and in one cell of its face, in Si, Yb at 0.4 Å, Si at 0.9 Å, Si at 2.7 Å", "the potential has no spin, and was given Ca in place of Yb"], "other_endings": ["in the same DFT with ScPt₃ ending in ScPt, Pt₂ at 1.4 Å, ScPt at 2.8 Å, which ranks 1.34 J/m² behind: contact potential +0.47 eV and work of separation 2.74 J/m², with a bare work function of 3.71 eV for ScPt₃ and Si–Pt nearest across (its joined cell's furthest atom, of Si, moved 1.54 Å; less sure, for a rearranged joined cell)"], "bonding": "shortest distance across 2.29 Å (Si–Pt, the film's atom first); contacts within 1.17 times their covalent radii and 0.7 Å of both atoms' shortest: Si–Pt 13.4 per nm² at 2.29–2.46 Å, Yb–Pt 13.4 per nm² at 2.73–3.31 Å", "structure": {"cell_A": [[3.973, 0.0, 0.0], [0.0, 11.239, 0.0], [0.0, 0.0, 40.32]], "symbols": "Sc Pt Pt Pt Sc Pt Pt Pt Sc Pt Pt Pt Sc Pt Pt Pt Sc Pt Pt Pt Sc Pt Pt Pt Sc Pt Pt Pt Sc Pt Pt Pt Sc Pt Pt Pt Sc Pt Pt Pt Si Yb Si Si Yb Si Si Yb Si Si Yb Si Si Yb Si Si Yb Si Si Yb Si Si Yb Si Si Yb Si Si Yb Si", "substrate_atoms": 40, "positions_from_the_learned_potential_A": [[3.97, 2.81, 7.29], [0.0, 11.24, 7.39], [1.99, 4.19, 8.51], [1.99, 1.43, 8.51], [3.97, 0.0, 10.03], [0.0, 2.81, 9.97], [1.99, 1.41, 11.41], [1.99, 4.21, 11.41], [0.0, 2.81, 12.79], [0.0, 0.0, 12.79], [1.99, 4.21, 14.2], [1.99, 1.4, 14.2], [3.96, 11.23, 15.6], [0.0, 2.82, 15.6], [1.95, 1.4, 16.96], [2.03, 4.21, 17.02], [3.95, 2.83, 18.38], [3.85, 11.21, 18.4], [2.16, 4.29, 19.9], [1.78, 1.4, 19.68], [3.97, 8.43, 7.29], [0.0, 5.62, 7.39], [1.99, 9.81, 8.51], [1.99, 7.04, 8.51], [3.97, 5.62, 10.03], [0.0, 8.43, 9.97], [1.99, 7.03, 11.41], [1.99, 9.83, 11.41], [0.0, 8.43, 12.79], [0.0, 5.62, 12.79], [1.99, 9.83, 14.2], [1.99, 7.02, 14.2], [0.02, 5.61, 15.6], [0.0, 8.44, 15.6], [2.02, 7.02, 16.96], [1.95, 9.83, 17.02], [0.02, 8.45, 18.38], [0.13, 5.6, 18.41], [1.82, 9.91, 19.9], [2.2, 7.01, 19.69], [1.0, 6.4, 33.03], [2.99, 8.66, 32.61], [2.99, 5.36, 32.34], [1.01, 9.98, 30.18], [1.01, 6.58, 29.89], [2.99, 8.84, 29.62], [2.99, 7.79, 27.54], [1.0, 10.1, 27.17], [1.0, 6.81, 26.81], [2.99, 0.29, 24.66], [2.95, 8.13, 24.47], [0.99, 10.35, 24.2], [1.01, 9.24, 22.14], [3.41, 0.36, 21.65], [2.95, 8.37, 21.36], [2.99, 0.78, 33.03], [1.0, 3.04, 32.61], [1.0, 10.98, 32.34], [2.99, 4.36, 30.18], [2.99, 0.96, 29.89], [1.01, 3.23, 29.62], [1.0, 2.17, 27.54], [2.99, 4.48, 27.17], [2.99, 1.19, 26.81], [1.0, 5.91, 24.66], [1.03, 2.51, 24.47], [2.99, 4.73, 24.2], [2.96, 3.62, 22.15], [0.56, 5.98, 21.64], [1.02, 2.76, 21.36]], "relaxed_positions_A": [[3.97, 2.81, 7.29], [0.0, 11.24, 7.39], [1.99, 4.19, 8.51], [1.99, 1.43, 8.51], [3.97, 0.0, 10.03], [0.0, 2.81, 9.97], [1.99, 1.41, 11.41], [1.99, 4.21, 11.41], [0.0, 2.81, 12.79], [0.0, 0.0, 12.79], [1.99, 4.21, 14.2], [1.99, 1.4, 14.2], [3.95, 11.23, 15.6], [0.0, 2.81, 15.59], [1.95, 1.38, 16.98], [2.02, 4.19, 17.04], [3.95, 2.79, 18.35], [3.86, 11.18, 18.43], [2.17, 4.22, 19.91], [1.8, 1.36, 19.7], [3.97, 8.43, 7.29], [0.0, 5.62, 7.39], [1.99, 9.81, 8.51], [1.99, 7.04, 8.51], [3.97, 5.62, 10.03], [0.0, 8.43, 9.97], [1.99, 7.03, 11.41], [1.99, 9.83, 11.41], [0.0, 8.43, 12.79], [0.0, 5.62, 12.79], [1.99, 9.83, 14.2], [1.99, 7.02, 14.2], [0.02, 5.61, 15.6], [-0.0, 8.43, 15.59], [2.02, 7.0, 16.98], [1.95, 9.81, 17.04], [0.02, 8.41, 18.35], [0.12, 5.56, 18.43], [1.8, 9.84, 19.91], [2.18, 6.98, 19.7], [0.99, 6.94, 32.85], [2.98, 9.2, 32.43], [2.98, 5.9, 32.16], [1.0, 10.52, 30.01], [1.0, 7.12, 29.71], [2.98, 9.39, 29.45], [2.98, 8.33, 27.36], [0.99, 10.65, 26.99], [0.99, 7.35, 26.63], [3.02, 0.48, 24.67], [2.96, 8.35, 24.38], [1.04, 10.62, 24.06], [1.05, 9.25, 22.17], [3.38, 0.33, 21.68], [3.0, 8.34, 21.35], [2.98, 1.32, 32.85], [0.99, 3.58, 32.43], [0.99, 11.52, 32.16], [2.98, 4.9, 30.01], [2.98, 1.5, 29.71], [1.0, 3.77, 29.45], [1.0, 2.71, 27.36], [2.98, 5.03, 26.99], [2.98, 1.73, 26.63], [0.95, 6.1, 24.67], [1.01, 2.73, 24.38], [2.94, 5.0, 24.06], [2.93, 3.63, 22.17], [0.6, 5.95, 21.68], [0.98, 2.72, 21.35]], "largest_force_eV_per_A": 0.024}, "run_times": ["structure search with the learned potential PET-MAD and D3 (70 atoms): 160 s on 16 vCPUs (AMD EPYC).", "r²SCAN+rVV10 relaxation of a slab in our DFT code, 3 runs (30 to 70 atoms): 181 to 1,524 s each on 16 vCPUs (Intel Xeon).", "r²SCAN+rVV10 single point of a slab in our DFT code, 3 runs (30 to 70 atoms): 158 to 1,026 s each on 16 vCPUs (Intel Xeon).", "r²SCAN+rVV10 relaxation of a slab in our DFT code, 2 runs (40 atoms): 25 to 26 s each on 16 vCPUs (AMD EPYC).", "r²SCAN+rVV10 single point of a slab in our DFT code, 2 runs (40 atoms): 57 to 98 s each on 16 vCPUs (AMD EPYC, Intel Xeon)."]}